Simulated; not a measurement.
{"series": "Capture at the (+1/0) level of H_i in diamond, alone and with a neighbouring defect", "what_changes": "the neighbour", "about": "These values are gathered from the members' own records, and the series may have further members that aren't given here. A pair of members is compared in the methods that have both. The methods disagree on it if two put it in opposite orders, each by more than any stated margin, and it's otherwise too close to tell if one is within that margin. Signs are counted likewise. A percentage is null where the mean size is within the margin. Agreement between methods doesn't show that they're right.", "quantities": [{"quantity": "the level above the valence band, in eV", "methods_and_checks": ["DFT, in supercells of 120 to 224 sites, with the screened hybrid HSE06, r²SCAN with 1/ε∞ of exact exchange (DD-r²SCAN), the middle-range hybrid HISS and plain r²SCAN. Each has its own band edges and its own curves, along the line between the two charges' minima. A small v is a vacancy. HSE06's levels passed their lab check, missing 55 measured ones, mostly in Si, Ge and GaN, by 0.13 eV on average (10% of the gap), while HISS's and r²SCAN's failed it. HSE06's differences within a host missed by 0.14 eV, nearly their own mean size, its only three in oxides were about 0.4 eV too shallow, and no gate oxide or silicon nitride was checked."], "members": [{"member": "H_i", "note": "Its own record has further notes.", "DD-r²SCAN": 1.55, "HISS": 1.81}, {"member": "v_C–H_i", "note": "Its own record has further notes.", "DD-r²SCAN": 0.47, "HISS": 0.5, "r²SCAN": 0.22}, {"member": "C_i–H_i", "DD-r²SCAN": 1.1, "HISS": 1.3, "r²SCAN": 0.58}, {"member": "N_C–H_i", "DD-r²SCAN": 0.99, "HISS": 1.1, "r²SCAN": 0.42}, {"member": "Mg_C–H_i", "DD-r²SCAN": 1.3, "r²SCAN": 0.78}, {"member": "Si_C–H_i", "note": "Its own record has further notes.", "DD-r²SCAN": 1.91, "HISS": 2.21, "r²SCAN": 1.31}, {"member": "S_C–H_i", "note": "Its own record has further notes.", "DD-r²SCAN": 4.12, "HISS": 4.53, "r²SCAN": 3.39}, {"member": "Sn_C–H_i", "note": "Its own record has further notes.", "DD-r²SCAN": 2.78, "HISS": 3.06, "r²SCAN": 2.2}]}, {"quantity": "the mean of the two charges' relaxation energies, in eV", "methods_and_checks": ["DFT, in supercells of 120 to 224 sites, with the screened hybrid HSE06, r²SCAN with 1/ε∞ of exact exchange (DD-r²SCAN), the middle-range hybrid HISS and plain r²SCAN. Each has its own band edges and its own curves, along the line between the two charges' minima. A small v is a vacancy. These missed their lab check: 20 in HSE06, mostly in GaN, were too large by 0.17 eV on average (53% of their mean), as an offset and not a factor, though changes within a host were good to 28%."], "members": [{"member": "H_i", "note": "Its own record has further notes.", "DD-r²SCAN": 0.58, "HISS": 0.75, "r²SCAN": 0.44}, {"member": "v_C–H_i", "note": "Its own record has further notes. In DD-r²SCAN v_C–H_i(+1) changes its electronic state on the way to the valence band, probably as its remaining electron hops to the carrier's atom.", "DD-r²SCAN": 0.14, "HISS": 0.19, "r²SCAN": 0.12}, {"member": "C_i–H_i", "DD-r²SCAN": 0.11, "HISS": 0.11, "r²SCAN": 0.11}, {"member": "N_C–H_i", "HISS": 0.71, "r²SCAN": 0.52}, {"member": "Mg_C–H_i", "note": "r²SCAN's rests on an extended curve.", "DD-r²SCAN": 0.18, "r²SCAN": 0.13}, {"member": "Si_C–H_i", "note": "Its own record has further notes.", "DD-r²SCAN": 1.44, "HISS": 1.61, "r²SCAN": 1.28}, {"member": "S_C–H_i", "note": "Its own record has further notes.", "DD-r²SCAN": 0.48, "HISS": 0.54, "r²SCAN": 0.4}, {"member": "Sn_C–H_i", "note": "Its own record has further notes.", "DD-r²SCAN": 1.25, "HISS": 1.34, "r²SCAN": 1.15}]}, {"quantity": "the classical barrier to capturing an electron, in eV, where the level is in the gap and the curves give one under 2.5", "methods_and_checks": ["DFT, in supercells of 120 to 224 sites, with the screened hybrid HSE06, r²SCAN with 1/ε∞ of exact exchange (DD-r²SCAN), the middle-range hybrid HISS and plain r²SCAN. Each has its own band edges and its own curves, along the line between the two charges' minima. A small v is a vacancy. These missed their lab check: half of 16 in HSE06 were 0.12 to 2.3 eV where the measured activation energy is under 0.09, so a high one doesn't show that the real capture is slow."], "members": [{"member": "H_i", "note": "Its own record has further notes. HSE06's, DD-r²SCAN's, HISS's and r²SCAN's rest on an extended curve."}, {"member": "v_C–H_i", "note": "Its own record has further notes. HSE06's is over 2.5."}, {"member": "C_i–H_i", "note": "HSE06's is over 2.5."}, {"member": "N_C–H_i", "note": "HSE06's is over 2.5."}, {"member": "Mg_C–H_i", "note": "HSE06's is over 2.5."}, {"member": "Si_C–H_i", "note": "Its own record has further notes. HSE06's is not found, as the level stops moving. In HSE06 the carrier moves to other atoms on the way to the conduction band, and the curves follow it."}, {"member": "S_C–H_i", "note": "Its own record has further notes. HSE06's, DD-r²SCAN's, HISS's and r²SCAN's rest on an extended curve."}, {"member": "Sn_C–H_i", "note": "Its own record has further notes. HSE06's is not found, as the level stops moving. In HSE06 the carrier moves to other atoms on the way to the conduction band, and the curves follow it."}]}, {"quantity": "the classical barrier to capturing a hole, in eV, where the level is in the gap and the curves give one under 2.5"}]}